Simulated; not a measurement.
{"formula": "VF3·2H2O", "space_group": "P2_1/c", "property": "relaxed structure and formation energy", "method": {"name": "r²SCAN+U+rVV10 (U = 1 eV on V)", "program": "dft", "known_error": "On molecular and organic crystals with hydrogen in our tests, none with a Hubbard U, it put 14 formation energies 0.1 eV per atom below their measured enthalpies, and made volumes 5% too small, on average. Its competing phases and elements may have used any of our builds. Put on one zero, their energies agreed within 0.13 meV per atom in nine of ten, but about one magnetic run in fifty ended in another state."}, "notes": ["The hull is built from a list of measured and predicted phases of these elements, in the same method. Most of those were relaxed by a learned potential and then loosely by DFT, which in a few left the potential's cell as it was.", "The energies of the metals with a U, and of O₂, F₂ and Cl₂, each have a shift that is fitted to measured formation enthalpies.", "In our tests on fluorides of Cr and Co, the method favoured the metal's higher valence by about 0.2 eV per metal atom, which bears on the energy above the hull.", "The formation energy leaves out zero-point energy, which matters with so much hydrogen.", "A label such as V1 counts that element's sites, in the structure's order.", "The formation energy is relative to V's fitted energy, O₂'s fitted energy, H₂ molecules and F₂'s fitted energy.", "Our list of phases has no other structure of this formula, so none was compared.", "In our tests on five chlorides and bromides, the gap in r²SCAN with a U was up to 1.5 eV too narrow. We have tested no fluoride, whose gap may be several eV too narrow.", "r²SCAN+U+rVV10 can choose the wrong magnetic order, or give one to a crystal that really has none."], "caution": "Some of these results are doubtful; see the notes after them.", "values": {"formation_energy_eV_per_atom": -1.95, "energy_above_hull_meV_per_atom": 0, "band_gap_eV": 1.76, "gap_is_direct": false, "least_direct_gap_eV": 1.78, "density_g_per_cm3": 2.65, "volume_Å3_per_atom": 9.02, "magnetic_order": "antiferromagnetic", "kind_of_order_is_decided_in_this_method": true, "net_moment_μB_per_formula_unit": 0.0, "dimensions_of_bonding": 1, "is_polar": false, "nearest_neighbours_Å": {"O–H": 0.98, "H–F": 1.63, "V–F": 1.9}, "neighbours": {"V1 and V2": "4 F at 1.90 to 1.94 Å and 2 O at 2.04 to 2.05 Å [VF₄O₂ octahedron]", "O1 and O2": "2 H at 0.98 Å (106 to 107° apart) and 1 V at 2.04 to 2.05 Å", "H1, H2, H3 and H4": "1 O at 0.98 Å, facing 1 F at 1.63 to 1.68 Å (O–H···F 171 to 178°)", "F1 and F3": "2 H at 1.63 to 1.68 Å (bonded to other atoms) and 1 V at 1.90 Å", "F2": "2 V at 1.93 and 1.94 Å (152° apart)"}, "shortest_distances_of_other_pairs_Å": {"V–V": 3.76}, "lowest_mixture_of_other_formulas": [{"formula": "VF3·3H2O", "space_group": "R3m", "share_of_atoms": 0.867, "formation_energy_eV_per_atom": -1.752, "structure_is_from": "the Materials Project"}, {"formula": "VF3", "space_group": "R-3c", "share_of_atoms": 0.133, "formation_energy_eV_per_atom": -3.189}], "energy_above_that_mixture_meV_per_atom": -6}, "measured": ["Measured at 100 K: a = 5.547 Å, b = 9.991 Å, c = 7.205 Å and β = 107.82° (Aidoudi et al., Dalton Transactions, 2011; COD 7015599). The relaxed volume is 5.1% smaller. In the measured cell, the relaxed fractional coordinates put every atom but H within 0.14 Å of its measured place, and every H within 0.20 Å. A measured place of H is often rough, above all where it was found with X-rays, which hardly see H and put it too near the atom that it is bonded to.", "Measured: volume 9.50 Å³/atom (100 K, diffraction)."], "structure": {"cell": {"a": 5.398, "b": 9.81, "c": 7.161, "beta": 107.98}, "sites": [["V", "2a", 0, 0, 0], ["V", "2d", 0.5, 0, 0.5], ["O", "4e", 0.1265, 0.1634, 0.875], ["O", "4e", 0.2464, 0.6293, 0.0699], ["H", "4e", 0.2238, 0.148, 0.7812], ["H", "4e", 0.2265, 0.2318, 0.9684], ["H", "4e", 0.2464, 0.7241, 0.0246], ["H", "4e", 0.2485, 0.6326, 0.2075], ["F", "4e", 0.244, 0.6183, 0.4401], ["F", "4e", 0.2445, 0.0478, 0.2512], ["F", "4e", 0.3854, 0.1483, 0.6231]], "relaxed_in": "r²SCAN+U+rVV10 (U = 1 eV on V)", "before_relaxation": {"source": "a measured one from the Crystallography Open Database", "space_group": "P2_1/c", "cell": {"a": 5.547, "b": 9.991, "c": 7.205, "beta": 107.82}, "sites": [["V", "2a", 0, 0, 0], ["V", "2d", 0.5, 0, 0.5], ["O", "4e", 0.1415, 0.1578, 0.8867], ["O", "4e", 0.269, 0.6329, 0.0763], ["H", "4e", 0.209, 0.146, 0.802], ["H", "4e", 0.229, 0.224, 0.971], ["H", "4e", 0.252, 0.717, 0.027], ["H", "4e", 0.258, 0.634, 0.191], ["F", "4e", 0.2246, 0.6203, 0.4337], ["F", "4e", 0.2425, 0.0344, 0.2537], ["F", "4e", 0.3706, 0.1417, 0.6163]]}}, "notes_on_the_results": {"notes": ["DFT reaches this structure both by itself and after a learned potential has taken the relaxation's first steps. No distortion of lower symmetry was looked for, except any that an order of spins or orbitals brings, so the crystal may be unstable against one.", "Its volume ends 5% smaller than in the measured structure from which it began. The calculation leaves out thermal and zero-point expansion.", "Through its 2 O and 4 F, each V shares corners with 2 V (V–F–V 152°).", "The strongest bonds, judged by their lengths, form chains, and the shortest contact between those is H–F at 1.63 Å. Between atoms other than H it is O–F at 2.60 Å.", "The relaxed crystal is itself among the listed phases, and the Materials Project or the COD lists a sample in its space group.", "Occupations of the d shells' natural orbitals, out of 1 for each spin, with U = 1 eV on V: V1, majority 0.99 × 2, 0.22, 0.19, 0.12 and minority 0.19, 0.17, 0.09, 0.07, 0.05; V2, majority 0.99 × 2, 0.22, 0.19, 0.11 and minority 0.19, 0.17, 0.09, 0.07, 0.05.", "The electrons with a U may settle in several states, and this is the lowest that a search found in this cell.", "The band gap is indirect, from the zone-boundary point k = (0.5, 0.5, 0) to Γ. The least direct gap lies at Γ. Here k is in the reciprocal axes of the conventional cell."]}, "run_times": {"relaxation_and_ground_state": ["The learned potential PET-OMat, first guess at the structure, which DFT may not use (40 atoms): 12 s on 4 vCPUs (Intel Xeon).", "r²SCAN+U+rVV10 single point, 29 runs: from 8 s (40 atoms, 36 k-points, light settings) to 61 s (80 atoms, 20 k-points, spin-polarised, light settings) on 16 vCPUs, summing to 14 min.", "r²SCAN+U+rVV10 search for the lowest filling of the orbitals, 2 runs (40 atoms, 8 k-points, spin-polarised, light settings): 3.9 to 10 min each on 4 vCPUs (AMD EPYC).", "r²SCAN+U+rVV10 search for the lowest filling of the orbitals (40 atoms, 8 k-points, spin-polarised, light settings): 35 s on 16 vCPUs (AMD EPYC).", "r²SCAN+U+rVV10 relaxation, 6 runs (40 atoms, spin-polarised): from 21 s (36 k-points, 2 steps) to 2.8 min (108 k-points, 9 steps) on 16 vCPUs (AMD EPYC), summing to 7.5 min.", "r²SCAN+U+rVV10 single point with band energies, 2 runs (40 atoms, 108 k-points, spin-polarised): 30 s (bands at 52 k-points) and 51 s (bands at 107 k-points) on 16 vCPUs (AMD EPYC).", "Together these used 7.1 vCPU-hours."]}}